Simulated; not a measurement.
{"formula": "Ta3N5", "space_group": "Cmcm", "property": "point defect", "of": {"defect": "Ge on Ta's site", "site": ["Ta", "8f", 0, 0.1334, 0.56]}, "method": {"name": "DD-RSH-CAM supercell at one k-point, with the atoms relaxed from where r²SCAN left them after a search in PBEsol, and corrected for its size, with r²SCAN's changes of energy in a larger supercell of 160 atoms", "program": "VASP 6.6.1, with our DFT code for the band gap and the permittivities, and pydefect 0.10.1 for the correction", "known_error": "Four deep acceptors' levels were 0.4 to 1.2 eV deeper than measured; those tests had no larger supercell and no relaxation in the hybrid. This method failed a later check on impurities of many sorts, though it would have passed without the cases in Ge. It missed 6 of 24 measured levels, and we allowed at most a fifth. With each missed one put at a band edge, it was off by 19% of the gap on average, and a guess of mid-gap by 28%. That leaves out 82 more, which it hadn't settled or hadn't been run for. Of the 17 in hosts other than Ge it missed 3, and was off by 14%, against that guess's 25%."}, "notes": ["VASP then relaxed the perfect cell and five of the defect's structures in DD-RSH-CAM, on the same lattice. The perfect cell's atoms moved by up to 0.01 Å, which gained 0.04 eV, and the defect's structures were given the same moves beforehand. The valence-band top is the perfect cell's highest level, moved by r²SCAN's step from its k-point to the true top. The gap of 2.35 eV is DD-RSH-CAM's by our DFT code on r²SCAN's structure, plus the 0.01 eV by which relaxing widened it at the cell's k-point. These values leave out spin–orbit coupling, which hardly changes the ground state's gap. DD-RSH-CAM's share of exact exchange falls from 100% at short range to 11% at long range, which is the inverse of the crystal's electronic permittivity, and is half way between at 0.3 Å. Where a band edge is made of d levels whose shell isn't full, DD-RSH-CAM's gap can be far too wide: by 1 to 3 eV in the monoxides from MnO to NiO (Liu et al., 2020, J. Phys.: Condens. Matter 32, 015502). In our tests it is 0.7 eV too wide in TiO₂, whose shell is empty, and in LiCoO₂, whose cobalt has no moment, it is 6.5 eV where HSE06 gives 4.2.", "This Ge has no valence electron left to give once the defect's charge is −1, so at +3 the further holes are on the host's atoms. Only the nearest neighbours are listed, so longer bonds may be left out. An element's sites are numbered in the order in which the structure lists them.", "The remaining notes are on the crystal's structure and ground state.", "The gap in r²SCAN is typically 20 to 30% too narrow, by our tests."], "caution": "Some of these results are doubtful; see the notes after them.", "structure": {"cell": {"a": 3.873, "b": 10.26, "c": 10.296}, "sites": [["Ta", "4c", 0, 0.1968, 0.25], ["Ta", "8f", 0, 0.1334, 0.56], ["N", "4c", 0, 0.7631, 0.25], ["N", "8f", 0, 0.047, 0.1188], ["N", "8f", 0, 0.3079, 0.0741]], "relaxed_in": "r²SCAN", "starting_structure": "a measured one from the Crystallography Open Database"}, "values": {"host_band_gap_eV": 2.35, "stable_charges": null, "transition_levels": [{"charges": "+3/+2", "above_valence_band_eV": 1.03, "below_conduction_band_eV": 1.33}, {"charges": "+2/-1", "above_valence_band_eV": null, "below_conduction_band_eV": null}]}, "ground_state": {"method": "r²SCAN", "program": "our DFT code", "energy_above_hull_meV_per_atom": 0, "magnetic_order": "none"}, "notes_on_the_results": {"notes": ["Charges from +3 to −1 were calculated, in a supercell of 80 atoms whose images lie 10.3 Å apart. There, at one mean-value k-point, away from Γ, VASP relaxed 61 defect structures with PBEsol, and then, with r²SCAN, the best at each charge that the defect held. A relaxation stops, often at its first step in the second functional, once it is predicted to gain under 4 meV more in the first or 8 meV in the second, and that gain is counted. One that runs out of steps may have up to 50 meV left. The size correction (after Kumagai and Oba) uses a static permittivity of 33 to 56 by axis. Each of two sites of Ta had its own search through the charges. The numbers here are for the site Ta2, on which the defect costs least in r²SCAN, to within 0.05 eV, at a charge of +2.", "The study in r²SCAN has these doubts. The closed shell at a charge of +1 came out unstable beside a stable open one, from whose structure it wasn't started. So a lower form or spin of it may have been missed, and its energy and levels aren't settled. The hybrid started only from its structures, so a level beside a charge of +1 isn't settled here either.", "With r²SCAN, VASP also relaxed the states that are stable or nearly so in a larger supercell, of 160 atoms whose images lie 12.9 Å apart, and corrected them likewise. That changed their energies by −0.21 eV at +3, −0.15 eV at +2, 0.00 eV at +1, +0.02 eV at 0 and +0.01 eV at −1. DD-RSH-CAM wasn't run in that cell, and its energies at those charges are given the same changes.", "As the Fermi level rises through the gap, the defect's charge seems to go from +3 to +2, then −1. (+3/+2) lies 1.03 eV above the valence-band top and 1.33 eV below the conduction-band bottom. (+2/−1) isn't settled, and came out 1.16 eV above the valence-band top and 1.20 eV below the conduction-band bottom. It takes more than one electron at once (negative U), and there the charge +1 lies 0.79 eV higher and 0 lies 0.91 eV higher.", "Counting from the valence-band top, the study from r²SCAN's energies, in HSE06's gap of 2.2 eV, has (+3/+2) at 0.77 eV; (+2/−1) at 0.88 eV. That puts (+3/+2) 1.46 eV and (+2/−1) 1.36 eV below HSE06's conduction-band bottom. Not all of that study's levels are settled.", "At a charge of −1, it has 5 N at 1.85 to 2.31 Å, where Ta had 6 N at 1.94 to 2.26 Å (of which 1 N is now 2.58 Å away). At a charge of +2, with one unpaired electron and 78% of the atoms' spin on two N, it has 5 N at 1.88 to 1.99 Å, where Ta had 6 N at 1.94 to 2.26 Å (of which 1 N is now 3.14 Å away), and lies 0.3 Å off the site, and 2 N atoms have moved 0.7 to 0.8 Å off their sites, and two N have formed a bond of 1.34 Å. At a charge of +3, it has 5 N at 1.90 to 1.99 Å, where Ta had 6 N at 1.94 to 2.26 Å (of which 1 N is now 3.13 Å away), and lies 0.3 Å off the site, and 2 N atoms have moved 0.8 Å off their sites, and two N have formed a bond of 1.23 Å.", "At a charge of +1 it can rearrange, but the best such structure that was found misses being stable by 0.79 eV where it comes nearest: it has 5 N at 1.81 to 1.98 Å, where Ta had 6 N at 1.94 to 2.26 Å (of which 1 N is now 2.62 Å away), and lies 0.5 Å off the site, and one N atom has moved 1.4 Å off its site, and two N have formed a bond of 1.44 Å.", "The defect's own relaxation in DD-RSH-CAM gained 0.13 eV at +3, 0.10 eV at +2, 0.04 eV at +1, 0.14 eV at 0 and 0.01 eV at −1.", "The levels on the other site are only for information, and are from r²SCAN's energies in the first supercell, counted from HSE06's valence-band top. On Ta1 it costs 0.21 eV more in mid-gap, and has (+3/−1) at 0.76 eV.", "This defect has no settled list of stable charges in r²SCAN, HSE06 or DD-RSH-CAM, so the functionals aren't compared on those, or on whether it has donor or acceptor levels. The one level that can be compared is (+3/+2): r²SCAN, HSE06 and DD-RSH-CAM put it 35%, 40% and 44% of the way up their gaps, and differ by 9% of the gap. Levels that aren't settled in r²SCAN, HSE06 or DD-RSH-CAM are left out of this comparison, and the functionals may differ more on those. These results aren't independent: each hybrid starts from r²SCAN's structures and spins and tries no other charge, and r²SCAN takes HSE06's band edges.", "Across a series of dopants on Ta's site in this crystal, r²SCAN and HSE06 agree on the trend of the levels that both give as values. Among 7 dopants, 10 pairs of those levels have the same charges and lie at least 5% of the gap apart in some functional, and both put 10 of these pairs in the same order. That leaves out any level that one of them doesn't settle, on which they may agree less. On whether a dopant can turn positive, negative, both or neither anywhere in the gap, they agree for 10 of the 10 whose stable charges both give. DD-RSH-CAM has too few of those levels to be compared."]}, "run_times": {"this_property": ["Our DFT code, r²SCAN DFPT permittivity and Born charges with their ground state (16 atoms, 80 k-points, further k-points of its own for the field's response): 34 s on 16 vCPUs (Intel Xeon).", "Our DFT code, RPA@r²SCAN dielectric matrix at one q-point with its ground state (16 atoms, 3 k-points, 853 empty bands, 150 eV screening cutoff): 14 s on 16 vCPUs (AMD EPYC).", "Our DFT code, DD-RSH-CAM single point (16 atoms, 81 k-points): 90 s on 16 vCPUs (Intel Xeon).", "Our DFT code, DD-RSH-CAM's screened stand-in single point with band energies (16 atoms, 81 k-points, bands at 10 k-points): 2.2 min on 16 vCPUs (AMD EPYC).", "Our DFT code, r²SCAN single point (16 atoms, 48 k-points): 7 s on 4 vCPUs (AMD EPYC).", "Our DFT code, HSE06 single point with band energies (16 atoms, 81 k-points, bands at 10 k-points): 2.4 min on 16 vCPUs (AMD EPYC).", "Our DFT code, r²SCAN single point with band energies (16 atoms, 96 k-points, bands at 4 k-points): 10 s on 4 vCPUs (AMD EPYC).", "Our DFT code, r²SCAN DFPT Γ-point phonons, permittivity and Born charges with their ground state (16 atoms, 80 k-points, further k-points of its own for the field's response): 58 s on 16 vCPUs (Intel Xeon).", "pydefect, finite-size charge corrections, 82 runs: 2 to 4 s each on 4 vCPUs, summing to 3.6 min.", "Its runs, timed or not, include those on the perfect crystal, and the semilocal search for the defect's structures."]}}